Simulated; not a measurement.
{"formula": "MgZnGe2O6", "space_group": "C2/c", "property": "band gap under pressure", "method": {"name": "r²SCAN, from cells of slightly less and more volume with the shape and atoms relaxed, at 0 K", "program": "dft", "known_error": "In our tests of r²SCAN on nine mostly stiff crystals without moments, the gap's dE/d ln V was on average 1.0 eV from the measured one and its dE/dP 7 meV per GPa, though a soft crystal's error per GPa can be many times that."}, "notes": ["The remaining notes are on the crystal's structure and ground state.", "The gap in r²SCAN is typically 20 to 30% too narrow, by our tests."], "caution": "Some of these results are doubtful; see the notes after them.", "values": {"gap_slope_with_pressure_meV_per_GPa": null, "gap_slope_with_log_volume_eV": null, "least_direct_gap_slope_with_log_volume_eV": null, "hydrostatic_bulk_modulus_GPa": 96.3}, "structure": {"cell": {"a": 9.701, "b": 9.017, "c": 5.175, "beta": 102.51}, "sites": [["Mg", "4e", 0, 0.0931, 0.25], ["Zn", "4e", 0, 0.7343, 0.25], ["Ge", "8f", 0.1998, 0.4067, 0.2802], ["O", "8f", 0.1164, 0.0873, 0.6323], ["O", "8f", 0.1168, 0.2551, 0.1152], ["O", "8f", 0.1401, 0.4327, 0.5823]], "relaxed_in": "r²SCAN", "starting_structure": "a calculated one from the Alexandria database"}, "ground_state": {"method": "r²SCAN", "program": "dft", "energy_above_hull_meV_per_atom": 20, "band_gap_eV": 3.22, "magnetic_order": "none"}, "notes_on_the_results": {"notes": ["With 2% less and more volume (steps of 0.02 in ln V), and the shape and atoms relaxed, the pressure changes by +2.23 and −1.63 GPa, which is a bulk modulus of 96.3 GPa. Each 1% of volume changes a by 0.41%, b by 0.43% and c by 0.32%, and the angles too.", "The r²SCAN gap changes by +23 meV when squeezed and by −5 meV when stretched. Those make no single slope. The squeezed side alone gives a dE/d ln V of −1.15 eV and the stretched side −0.24, and neither counts as a result.", "The least direct gap changes by +20 meV when squeezed and by −1 meV when stretched. Those make no single slope. The squeezed side alone gives a dE/d ln V of −0.99 eV and the stretched side −0.04, and neither counts as a result."]}, "run_times": {"this_property": ["r²SCAN relaxation in a fixed cell, 9 runs (20 atoms, 196 k-points): from 12 s (2 steps) to 49 s (5 steps) on 16 vCPUs, summing to 3.7 min.", "r²SCAN single point with band energies, 3 runs (20 atoms, 48 k-points, bands at 59 k-points): 8 to 11 s each on 16 vCPUs (AMD EPYC), summing to 28 s.", "Together these used 66 vCPU-minutes."]}}